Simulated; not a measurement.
{"series": "The Σ9 (111)/(-1-15)[1-10] asymmetric tilt boundary in fcc crystals", "what_changes": "the crystal", "about": "These values are gathered from the members' own records, and the series may have further members that aren't given here. A pair of members is compared in the methods that have both. The methods disagree on it if two put it in opposite orders, each by more than any stated margin, and it's otherwise too close to tell if one is within that margin. Signs are counted likewise. A percentage is null where the mean size is within the margin. Agreement between methods doesn't show that they're right.", "quantities": [{"quantity": "the boundary's energy, in J/m²", "methods_and_checks": [{"for": ["Ag", "Al", "Au", "Cu", "Ir", "Rh"], "about": "DFT at 0 K in the DFT code, on the lowest form that a search with potentials found, but for any that was set aside. r²SCAN relaxed it, and PBEsol and RPBE are single points, scaled to their own bulk volumes. The parted faces keep the boundary's repeat, with no larger reconstruction, and may keep part of the boundary. This sort missed its lab check, of clean boundaries in metals. The median of three of our higher-energy boundaries stood for a polycrystal. The energies were measured hot, and ours are at 0 K. Works of separation are unchecked."}, {"for": ["Ni", "Pd", "Pt"], "about": "DFT at 0 K in the DFT code, on the lowest form that a search with potentials found, but for any that was set aside. The parted faces keep the boundary's repeat, with no larger reconstruction, and may keep part of the boundary. This sort missed its lab check, of clean boundaries in metals. The median of three of our higher-energy boundaries stood for a polycrystal. The energies were measured hot, and ours are at 0 K. Works of separation are unchecked."}], "members": [{"member": "Ag", "note": "The grains are distorted even in their middles (an atom's neighbours lie up to 0.14 Å from their places), so the two boundaries interact. ", "r²SCAN": 0.416, "PBEsol": 0.503, "RPBE": 0.331}, {"member": "Al", "r²SCAN": 0.54, "PBEsol": 0.444, "RPBE": 0.394}, {"member": "Au", "note": "With all its atoms free, the cleaved cell's thin grains or its second boundary changed, and r²SCAN's work of separation was 1.64 J/m². So the half of it around that boundary was held, which can leave the work a few per cent high. The grains are distorted even in their middles (an atom's neighbours lie up to 0.15 Å from their places), so the two boundaries interact. ", "r²SCAN": 0.31, "PBEsol": 0.429, "RPBE": 0.252}, {"member": "Cu", "note": "A lower candidate was set aside, since its grains had distorted to their middles or its relaxation hadn't ended. The grains are distorted even in their middles (an atom's neighbours lie up to 0.14 Å from their places), so the two boundaries interact. ", "r²SCAN": 0.731, "PBEsol": 0.754, "RPBE": 0.591}, {"member": "Ir", "r²SCAN": 1.493, "PBEsol": 1.618, "RPBE": 1.362}, {"member": "Ni"}, {"member": "Pd"}, {"member": "Pt"}, {"member": "Rh", "r²SCAN": 1.243, "PBEsol": 1.372, "RPBE": 1.116}]}, {"quantity": "the work of separation, in J/m²", "methods_and_checks": [{"for": ["Ag", "Al", "Au", "Cu", "Ir", "Rh"], "about": "DFT at 0 K in the DFT code, on the lowest form that a search with potentials found, but for any that was set aside. r²SCAN relaxed it, and PBEsol and RPBE are single points, scaled to their own bulk volumes. The parted faces keep the boundary's repeat, with no larger reconstruction, and may keep part of the boundary. This sort missed its lab check, of clean boundaries in metals. The median of three of our higher-energy boundaries stood for a polycrystal. The energies were measured hot, and ours are at 0 K. Works of separation are unchecked."}, {"for": ["Ni", "Pd", "Pt"], "about": "DFT at 0 K in the DFT code, on the lowest form that a search with potentials found, but for any that was set aside. The parted faces keep the boundary's repeat, with no larger reconstruction, and may keep part of the boundary. This sort missed its lab check, of clean boundaries in metals. The median of three of our higher-energy boundaries stood for a polycrystal. The energies were measured hot, and ours are at 0 K. Works of separation are unchecked."}], "members": [{"member": "Ag", "note": "The grains are distorted even in their middles (an atom's neighbours lie up to 0.14 Å from their places), so the two boundaries interact. ", "r²SCAN": 1.6, "PBEsol": 1.74, "RPBE": 0.91}, {"member": "Al", "r²SCAN": 1.52, "PBEsol": 1.66, "RPBE": 1.25}, {"member": "Au", "note": "With all its atoms free, the cleaved cell's thin grains or its second boundary changed, and r²SCAN's work of separation was 1.64 J/m². So the half of it around that boundary was held, which can leave the work a few per cent high. The grains are distorted even in their middles (an atom's neighbours lie up to 0.15 Å from their places), so the two boundaries interact. ", "r²SCAN": 1.66, "PBEsol": 1.83, "RPBE": 0.96}, {"member": "Cu", "note": "A lower candidate was set aside, since its grains had distorted to their middles or its relaxation hadn't ended. The grains are distorted even in their middles (an atom's neighbours lie up to 0.14 Å from their places), so the two boundaries interact. ", "r²SCAN": 2.71, "PBEsol": 2.85, "RPBE": 1.88}, {"member": "Ir", "r²SCAN": 4.22, "PBEsol": 4.45, "RPBE": 3.4}, {"member": "Ni"}, {"member": "Pd"}, {"member": "Pt"}, {"member": "Rh", "r²SCAN": 3.75, "PBEsol": 4.02, "RPBE": 2.92}]}, {"quantity": "the excess volume, in Å³/Å²", "methods_and_checks": [{"for": ["Ag", "Al", "Au", "Cu", "Ir", "Rh"], "about": "DFT at 0 K in the DFT code, on the lowest form that a search with potentials found, but for any that was set aside. r²SCAN relaxed it, and PBEsol and RPBE are single points, scaled to their own bulk volumes. The parted faces keep the boundary's repeat, with no larger reconstruction, and may keep part of the boundary. This sort missed its lab check, of clean boundaries in metals. The median of three of our higher-energy boundaries stood for a polycrystal. The energies were measured hot, and ours are at 0 K. Works of separation are unchecked."}, {"for": ["Ni", "Pd", "Pt"], "about": "DFT at 0 K in the DFT code, on the lowest form that a search with potentials found, but for any that was set aside. The parted faces keep the boundary's repeat, with no larger reconstruction, and may keep part of the boundary. This sort missed its lab check, of clean boundaries in metals. The median of three of our higher-energy boundaries stood for a polycrystal. The energies were measured hot, and ours are at 0 K. Works of separation are unchecked."}], "members": [{"member": "Ag", "note": "The grains are distorted even in their middles (an atom's neighbours lie up to 0.14 Å from their places), so the two boundaries interact. ", "r²SCAN": 0.23}, {"member": "Al", "r²SCAN": 0.3}, {"member": "Au", "note": "With all its atoms free, the cleaved cell's thin grains or its second boundary changed, and r²SCAN's work of separation was 1.64 J/m². So the half of it around that boundary was held, which can leave the work a few per cent high. The grains are distorted even in their middles (an atom's neighbours lie up to 0.15 Å from their places), so the two boundaries interact. ", "r²SCAN": 0.31}, {"member": "Cu", "note": "A lower candidate was set aside, since its grains had distorted to their middles or its relaxation hadn't ended. The grains are distorted even in their middles (an atom's neighbours lie up to 0.14 Å from their places), so the two boundaries interact. ", "r²SCAN": 0.14}, {"member": "Ir", "r²SCAN": 0.27}, {"member": "Ni"}, {"member": "Pd"}, {"member": "Pt"}, {"member": "Rh", "r²SCAN": 0.22}]}]}